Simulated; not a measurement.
{"formula": "AgGa3Al2", "space_group": "C2/m", "property": "Bader charges", "method": {"name": "r²SCAN, with Bader's analysis of the density", "program": "our DFT code", "known_error": "In our tests on over 100 crystals, our DFT code's and VASP's mean charges of an element differed by 0.01 e in the median, and by about 0.3 e at most, in perchlorates, where our DFT code's match a calculation with all the electrons."}, "notes": ["Sites are numbered by element in the order of the structure's list, and are given only where an element's atoms differ by 0.05 e or more.", "A Bader charge is not an oxidation state: in a salt it's usually smaller, and in an alloy it also counts how the atoms share the space.", "Our own script averages the atoms' charges, and gives any maximum of the density on a bond between two like atoms of a non-metal or metalloid to those atoms.", "Electrons between the atoms, as in an electride, count as an atom's unless the density has a maximum there."], "values": {"mean_charges_e": {"Ag": -0.42, "Ga": -0.14, "Al": 0.43}, "charges_of_unlike_sites_e": {"Ga1": -0.2, "Ga2": -0.09, "Ga3": -0.14}, "mean_basin_volumes_Å3": {"Ag": 19.1, "Ga": 18.4, "Al": 15.1}}, "structure": {"cell": {"a": 17.564, "b": 2.892, "c": 8.767, "beta": 110}, "sites": [["Ag", "4i", 0.1978, 0, 0.0746], ["Ga", "4i", 0.0414, 0, 0.3998], ["Ga", "4i", 0.1788, 0, 0.6887], ["Ga", "4i", 0.4182, 0, 0.1715], ["Al", "4i", 0.1921, 0, 0.3831], ["Al", "4i", 0.429, 0, 0.8606]], "relaxed_in": "r²SCAN", "starting_structure": "a calculated one from the Alexandria database"}, "ground_state": {"method": "r²SCAN", "program": "our DFT code", "energy_above_hull_meV_per_atom": 108, "magnetic_order": "none"}, "run_times": {"this_property": ["Our DFT code, r²SCAN single point with Bader charges (12 atoms, 480 k-points): 24 s on 16 vCPUs (Intel Xeon)."]}}